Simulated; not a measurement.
{"property": "adsorption energy", "adsorbate": "N", "adsorbate_name": "nitrogen atom", "adsorbate_formula": "N", "surface": "bare Ni(111)", "series": ["Adsorption of single atoms on bare Ni(111), changing the element", "Adsorption of NHx on bare Ni(111), changing the number of H", "Adsorption of N on the close-packed faces of bare metals, changing the metal"], "definition": "The energy of the slab with one adsorbate, less those of the relaxed clean slab and the free adsorbate, so that a negative one means binding. It has no zero-point, thermal or spin–orbit term.", "method": "Plane-wave PAW DFT, with a dipole correction and Gaussian smearing of 0.2 eV, extrapolated to none. r²SCAN+rVV10 relaxed the slabs at a cutoff of 570 eV with a shifted 2×2 mesh, and their energies are single points with a shifted 3×3 mesh. rev-vdW-DF2, vdW-DF2 and RPBE each relaxed the lowest structure and its references again, with no search of its own (so a looser form may be lower in it) and with the slab scaled to its own lattice, at 510 eV (570 for vdW-DF2). The free adsorbate is in a box, at Γ with 0.01 eV of smearing. The DFT code's cutoffs are the middle of a smooth edge, and its single points have its search for lower electronic states. Its runs with the adsorbate are spin-polarised, with a free moment.", "slab": "The slab was cut from the bulk crystal, with 4 atomic layers. The lowest 2 are held at the bulk's places. Its cell has 64 Ni, and one adsorbate on one side, which is 1.20 per nm².", "search": "The learned potential PET-MAD with D3 and another learned potential proposed poses from 128 starts and 8 further moves. DFT took a few steps in 3 trials, and went on to relax 2. The search didn't look for reactions with the surface or for sites beneath it, which may lie lower. Starts were put in contact, so a barrier may lie between the gas and a structure here.", "known_errors": "Against 21 measured energies of atoms, CH₃, CO and NO on late transition metals, most at a higher coverage than ours, r²SCAN+rVV10 failed our check. It missed them by 0.55 eV on average (23% of their mean), always binding too strongly, and changes between like cases by 0.14 eV (38%). The other methods' errors in the energies were 20% in rev-vdW-DF2, 8% in vdW-DF2 and 8% in RPBE. For CO and NO alone r²SCAN+rVV10's error was 51%, and it put CO on another site on 4 of 5 metals where it is measured on top. Against the RPA on its own structures, on Cu, Ru, Mo and TiN, r²SCAN+rVV10 bound molecules more strongly by 0.42 eV on average (44%, in 38 cases), and atoms and radicals by 0.45 eV (12%, in 17). rev-vdW-DF2 did so by 21% and 13%. In 70 random cases, two searches that were at least as thorough as this one differed by over 0.05 eV in five (by up to 1.2 eV, or about 50%), and in a sixth only one of them found a minimum with the molecule whole. So a lower structure is missed in a few per cent or more. In 25 cases, 1.3 to 2 times the area moved the energy by 0.02 eV on average (1%), and 0.19 at most. On ten metallic faces two more held layers moved CO's and O's energies by 0.06 eV on average (2%), and by 0.13 at most.", "adsorption_energy_eV": {"r²SCAN+rVV10": -5.01, "rev-vdW-DF2": -5.42, "vdW-DF2": -4.95, "RPBE": -4.94}, "the_same_from_half_of_N2_eV": {"r²SCAN+rVV10": -0.21, "rev-vdW-DF2": -0.27, "vdW-DF2": 0.17, "RPBE": 0.12}, "in_r²SCAN+rVV10": {"geometry": {"about": "A bond here is a distance within 0.4 Å of the sum of two covalent radii, or 0.3 Å with H.", "binding": "It is bonded to 3 Ni of the surface, in a hollow with no atom of the next layer beneath it.", "bonds_to_the_surface": {"adsorbate N to surface Ni": {"ang": [1.75, 1.75, 1.75], "bond_index_ICOBI": [0.65, 0.64, 0.65]}}, "height_of_its_lowest_N_over_the_outermost_Ni_ang": 1.05, "largest_move_in_the_slab_but_for_H_ang": {"Ni": 0.11}, "shortest_distance_to_its_periodic_images_ang": 9.8}, "parts_of_the_energy_eV": {"straining_the_slab": 0.14, "joining_the_two_in_those_shapes": -5.15}, "rVV10's_term_within_the_whole_eV": -0.11, "bader_charges_e": {"net_on_the_adsorbate's_atoms": -0.85, "at_its_closest_bonds_before_and_after": {"surface Ni": [-0.03, 0.2]}}, "work_function_clean_and_covered_eV": [4.99, 5.17], "d_band_centre_of_the_clean_site_from_the_fermi_level_eV": {"Ni": -1.88}, "moments_muB": {"free_adsorbate": 3.0, "clean_slab": 50.65, "slab_with_the_adsorbate": 48.68, "of_which_on_the_adsorbate_by_hirshfeld": 0.0, "sum_of_the_slab's_atoms'_sizes_clean_and_covered": [50.6, 48.7]}, "vibrations": {"about": "Harmonic and unscaled. The slab is fixed but for atoms bonded to the adsorbate (unless 6.5 or more times as heavy as their partner), so some modes are partly the slab's. The zero-point change is with all of it fixed. The adsorbed list has only modes with over 12% of their kinetic energy on the adsorbate. Modes against the surface are rough, and those under 100 cm⁻¹ aren't listed.", "adsorbed_per_cm": [631], "change_of_zero_point_energy_on_adsorption_eV": 0.1}, "other_relaxed_structures": [{"binding": "It is bonded to 3 Ni of the surface, in a hollow with an atom of the next layer beneath it.", "closest_bonds": ["adsorbate N to surface Ni, 1.74 Å", "adsorbate N to surface Ni, 1.74 Å"], "energy_from_the_same_zero_eV": -4.92}], "structure": {"about": "In Å, from the slab's nearest atom, with z along the outward normal.", "cell_ang": [[9.801, 0.0, 0.0], [-4.901, 8.488, 0.0], [0.0, 0.0, 23.0]], "adsorbate": ["N -1.26 -0.72 0.97"], "nearest_atoms_of_the_slab": ["Ni 0.00 0.00 0.00", "Ni -1.25 -2.17 0.00", "Ni -2.51 0.00 -0.01", "Ni -1.26 2.16 -0.10", "Ni -3.75 -2.16 -0.10", "Ni 1.24 -2.16 -0.10", "Ni -0.04 -1.42 -2.08", "Ni -2.48 -1.42 -2.08", "Ni -1.26 0.69 -2.08", "Ni -3.71 2.12 -0.10", "Ni -4.94 -0.01 -0.10"]}}, "as_the_other_functionals_relaxed_it": {"rev-vdW-DF2": {"lattice_longer_by_percent": 0.9, "bond_from_its_N_to_Ni_ang": 1.75}, "vdW-DF2": {"lattice_longer_by_percent": 4.4, "bond_from_its_N_to_Ni_ang": 1.78}, "RPBE": {"lattice_longer_by_percent": 2.5, "bond_from_its_N_to_Ni_ang": 1.76}}, "orbital_levels_from_the_vacuum_eV": {"about": "An empty level within 1.2 eV of the vacuum is left out.", "r²SCAN+rVV10": {"free_adsorbate": {"highest_filled": -8.85, "lowest_empty": -3.11}}}, "runs_below": "They are those on the slab with its adsorbate, and any that ran out of memory. The references' had like inputs, and are left out with their warnings. The first steps were stopped after six on purpose, which the DFT code can call a failure.", "run_times": ["relaxations with a learned potential, and not DFT (65 atoms): 5 s on one shared H100.", "search for poses with the learned potential PET-MAD-S 1.6.0 and D3 (65 atoms): 167 s on 16 vCPUs (Intel Xeon).", "r²SCAN+rVV10 first steps from several poses in the DFT code (65 atoms): 963 s on 8 vCPUs (AMD EPYC).", "r²SCAN+rVV10 forces at displaced structures, for vibrations, in the DFT code (65 atoms): 4,176 s on 8 vCPUs (AMD EPYC).", "r²SCAN+rVV10 single point, 2 runs (65 atoms): 610 to 1,093 s each on 16 vCPUs (AMD EPYC).", "rev-vdW-DF2 relaxation (65 atoms): 140 s on 8 vCPUs (AMD EPYC).", "rev-vdW-DF2 single point (65 atoms): 161 s on 16 vCPUs (AMD EPYC).", "vdW-DF2 relaxation (65 atoms): 219 s on 8 vCPUs (AMD EPYC).", "vdW-DF2 single point (65 atoms): 261 s on 16 vCPUs (AMD EPYC).", "RPBE relaxation (65 atoms): 151 s on 8 vCPUs (AMD EPYC).", "RPBE single point (65 atoms): 184 s on 16 vCPUs (AMD EPYC)."]}